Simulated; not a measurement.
{"formula": "Sc6RuBi2", "space_group": "P-62m", "property": "a calculation that gave no result", "of": {"calculation": "the spins' linear response", "settings": {"transition": "Curie", "functional": "r2SCAN"}}, "method": {"name": "the spins' linear response, for the crystal as relaxed in r²SCAN", "program": "dft"}, "caution": "The crystal's structure or ground state is in some doubt; see the notes after the results.", "structure": {"cell": {"a": 7.77, "c": 3.992}, "sites": [["Sc", "3f", 0.3858, 0, 0], ["Sc", "3g", 0.7682, 0, 0.5], ["Ru", "1a", 0, 0, 0], ["Bi", "2d", "1/3", "2/3", 0.5]], "relaxed_in": "r²SCAN", "starting_structure": "a calculated one from the Open Quantum Materials Database"}, "ground_state": {"method": "r²SCAN", "program": "dft", "energy_above_hull_meV_per_atom": 3, "magnetic_order": "ferrimagnetic", "kind_of_order_is_decided_in_this_method": false}, "notes_on_the_results": {"notes": ["The calculation in r²SCAN gave no ordering temperature. The response couldn't be completed, as happens where a moment dies on the finer mesh or the state is unstable, so there are no values.", "The remaining notes are on the crystal's structure and ground state.", "The magnetic order is undecided, since the lowest states are too close to rank with confidence. DFT often gives a metal weak moments that the real one lacks, so this one's may not be real."]}, "run_times": {"this_calculation": ["r²SCAN single point (9 atoms, 112 k-points, spin-polarised, light settings): 44 s on 4 vCPUs (AMD EPYC).", "r²SCAN single point with exchange couplings, stopped by an error (9 atoms, 637 k-points, spin-polarised): 55 min on 16 vCPUs (AMD EPYC).", "Together these used 15 vCPU-hours."]}}